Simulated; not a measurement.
{"series": "recombinative desorption, as the site changes (reaction: Cl* + H* → HCl(g); crystal: Si; face: (001)-2×1; cover of the other sites: H; a guest atom: with one Sn atom in the nearest like top site that isn't bonded to the site)", "what_changes": "the site", "about": "These values are gathered from the members' own records, and the series may have further members that aren't given here. A pair of members is compared in the methods that have both. The methods disagree on it if two put it in opposite orders, each by more than any stated margin, and it's otherwise too close to tell if one is within that margin. Signs are counted likewise. A percentage is null where the mean size is within the margin. Agreement between methods doesn't show that they're right.", "quantities": [{"quantity": "the reaction energy, in eV", "methods_and_checks": ["Plane-wave PAW DFT on slabs in the DFT code, with no zero-point terms. A learned potential proposed the structures, r²SCAN+rVV10 converged them, and any other method is a single point on those. This sort of step missed our check against measurements. Against 6 measured barriers to the desorption of H₂ from Si, Ge and diamond, and of HCl and HBr from Ge, with zero-point terms added and the lowest of our mechanisms for each, r²SCAN+rVV10 was off by 0.33 eV on average (15% of their mean size), and too high in 4. On the same structures the error was 0.34 eV (15%) in HSE06-D3(BJ), 0.43 eV (19%) in rev-vdW-DF2, 0.49 eV (21%) in RPBE. Of 8 differences over 0.3 eV between those cases, r²SCAN+rVV10 had the right sign in 8, and was off by 0.63 eV (39%) on average. Most of the references rest on desorption peaks with an assumed prefactor, and are uncertain by about 15%. The largest misses, on diamond, are each for one mechanism. RPBE has no dispersion term, so can put a state that dispersion binds, as it does a large adsorbed molecule, far too high. The methods' agreement is therefore also counted without it."], "members": [{"member": "at neighbouring atoms of two dimers in one row (Si–Cl and Si–H)", "r²SCAN+rVV10": 3.18, "HSE06-D3(BJ)": 3.17, "rev-vdW-DF2": 3.11, "RPBE": 2.75, "ωB97M-V": 3.54}, {"member": "at the two atoms of one dimer (Si–Cl and Si–H)", "r²SCAN+rVV10": 3.07, "HSE06-D3(BJ)": 3.03, "rev-vdW-DF2": 2.81, "RPBE": 2.48}], "agreement": {"margin": 0.03, "all methods but RPBE": {"on_each_member's_sign": {"agree": 2, "disagree": 0}, "on_each_pair's_order": {"agree": 1, "disagree": 0}}, "all methods": {"on_each_member's_sign": {"agree": 2, "disagree": 0}, "on_each_pair's_order": {"agree": 1, "disagree": 0}}, "HSE06-D3(BJ) against r²SCAN+rVV10": {"on_each_member's_sign": {"agree": 2, "disagree": 0}, "on_each_pair's_order": {"agree": 1, "disagree": 0}, "mean_difference": -0.025, "mean_absolute_difference_as_percent_of_the_mean_size": 0.8, "mean_absolute_difference_in_changes_between_members_as_percent_of_their_mean_size": 27.3}, "rev-vdW-DF2 against r²SCAN+rVV10": {"on_each_member's_sign": {"agree": 2, "disagree": 0}, "on_each_pair's_order": {"agree": 1, "disagree": 0}, "mean_difference": -0.165, "mean_absolute_difference_as_percent_of_the_mean_size": 5.3, "mean_absolute_difference_in_changes_between_members_as_percent_of_their_mean_size": 172.7}, "RPBE against r²SCAN+rVV10": {"on_each_member's_sign": {"agree": 2, "disagree": 0}, "on_each_pair's_order": {"agree": 1, "disagree": 0}, "mean_difference": -0.51, "mean_absolute_difference_as_percent_of_the_mean_size": 16.3, "mean_absolute_difference_in_changes_between_members_as_percent_of_their_mean_size": 145.5}}}]}